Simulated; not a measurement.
{"material": "amorphous Ti₀.₆Zr₀.₄O₂ on monolayer MoTe₂", "family": "amorphous insulators on monolayer channels", "design": {"channel": "MoTe2", "host": "Ti", "guest": "Zr", "share": 0.4, "nitrogen": 0}, "what": "one periodic stack of amorphous Ti₀.₆Zr₀.₄O₂ and monolayer MoTe₂, with two interfaces", "formula": "Mo12Ti28Zr19H8O98Te24", "method": "A stack is periodic, with one perfect trigonal prismatic sheet of 12 formula units between the two faces of a film of the insulator. The film was melted and quenched alone by the learned potential PET-MAD, with every mass set to 25 u, and four hydrogens on each face, which extra anions balance (two H₂O in an oxide). Restraints kept it within 21 Å, the anions apart, and each hydrogen on an anion near its face. That potential, with D3's dispersion, laid the sheet on the film and set the stack's height. Then r²SCAN+rVV10 relaxed its atoms for up to about eight steps at Γ, and r²SCAN at one other k-point lined up the sheet and the film's middle by the potentials at their atoms. The insulator's edges are medians over 6 cells of the glass alone, which PET-MAD quenched and r²SCAN relaxed. They are from PBE0 with 1/ε∞ of exact exchange, in one snapshot of PET-MAD's zero-point and 300 K vibrations. The sheet is cut from the 2H crystal, as r²SCAN+rVV10 relaxes that. Its edges are the free sheet's in HSE06, each moved as spin–orbit coupling moves r²SCAN's. The code is our DFT code, but for the crystal, the spin–orbit shifts and the glass's ε∞, which are VASP's.", "check_against_measurements": {"summary": "This method failed its check, against 20 barriers for holes by photoemission on MoS₂ and WS₂ of one or more layers. A change of insulator was 1.31 eV off (root mean square), where 0.5 was allowed and predicting no change gives 1.28. The values were 1.0 eV off, and the worst, one each of TiO₂ and ZnO, 2.5 eV. Three changes of channel on silica were 0.95 eV off, against 0.57. Six conduction edges by internal photoemission were from 0.4 eV too low to 1.4 eV too high. These figures are from before hydrogen was tethered to the anions in the melt. The channel's gap, which the barrier for electrons subtracts, is unchecked, as are the density, the permittivity and the bonds.", "properties": {}}, "caveats": ["The barriers rest on the dipoles of the film's faces, which the potential and the assumed amount of hydrogen set, and the standard errors leave that out. The potential feels no long-range field, and nothing keeps a film unpolarised. So a stack's barriers are for the film's middle, between faces whose own can differ by 2 eV. An insulator that is grown on a sheet may meet it quite differently, and its screening of the sheet's gap isn't included.", "A stack has a gap if r²SCAN gives it over 0.3 eV at its one k-point. The others are averaged in, and the mean is unsound if they are the majority.", "By our own rule, a cell is partly crystallised if its cations' strongest Bragg peak is over half a perfect crystal's. Glassy ones have 0.15 to 0.4 of it, and some lie between.", "The hybrid's gaps of these glasses can miss those of real films by about 2 eV either way. Silica's is 9.9 eV against a measured 8.9 (Afanas'ev and Stesmans, 2000).", "The quick quench leaves defects in some films, such as molecules of water, or silicon with under four anions."], "this_stack": {"electron_barrier_ev": 0.913, "hole_barrier_ev": 2.682, "r2scan_gap_at_one_k_point_ev": 1.515}, "mean_of_all_stacks": {"electron_barrier_ev": 0.27, "hole_barrier_ev": 3.325, "percent_with_a_gap": 100.0}, "partly_crystallised": false, "strongest_bragg_peak_of_the_cations": 0.217, "closest_pair_across_without_hydrogen": {"atoms": "Te–O", "angstrom": 2.99}, "hydrogens_on_no_anion": 0, "oxygens_with_two_or_more_hydrogens": 1, "quench_ps": 14.1, "structure_from_learned_potential": {"lattice_angstrom": [[12.271, 0.0, 0.0], [-6.135, 10.627, 0.0], [0.0, 0.0, 24.443]], "sites_fractional": [["Mo", 0.1454, 0.6563, 0.076], ["Te", 0.8128, 0.325, 0.0026], ["Te", 0.8125, 0.3222, 0.1503], ["Mo", 0.3125, 0.9895, 0.0752], ["Te", 0.978, 0.6544, 0.0022], ["Te", 0.9806, 0.6582, 0.1503], ["Mo", 0.1452, 0.1571, 0.0754], ["Te", 0.8118, 0.8227, 0.0016], ["Te", 0.8152, 0.8255, 0.1489], ["Mo", 0.3128, 0.4905, 0.0757], ["Te", 0.9794, 0.157, 0.0012], ["Te", 0.9781, 0.1554, 0.1492], ["Mo", 0.4786, 0.8236, 0.0749], ["Te", 0.1451, 0.4883, 0.0033], ["Te", 0.1446, 0.4887, 0.1493], ["Mo", 0.4775, 0.3228, 0.0776], ["Te", 0.1456, 0.9897, 0.002], ["Te", 0.1441, 0.9883, 0.1479], ["Mo", 0.6467, 0.6598, 0.077], ["Te", 0.3137, 0.3237, 0.0026], ["Te", 0.3102, 0.3243, 0.1495], ["Mo", 0.8132, 0.9904, 0.0748], ["Te", 0.4807, 0.6573, 0.0024], ["Te", 0.4779, 0.6571, 0.1488], ["Mo", 0.6467, 0.1578, 0.0753], ["Te", 0.3113, 0.822, 0.0012], ["Te", 0.3123, 0.8235, 0.149], ["Mo", 0.8141, 0.4904, 0.0779], ["Te", 0.479, 0.158, 0.0026], ["Te", 0.48, 0.1553, 0.1487], ["Mo", 0.9781, 0.8218, 0.0749], ["Te", 0.6461, 0.4921, 0.0072], ["Te", 0.6457, 0.491, 0.1511], ["Mo", 0.978, 0.322, 0.0759], ["Te", 0.646, 0.9907, 0.0015], ["Te", 0.6465, 0.9907, 0.1479], ["Ti", 0.0095, 0.2812, 0.8216], ["O", 0.6595, 0.1148, 0.7623], ["Ti", 0.4232, 0.6483, 0.3009], ["O", 0.8115, 0.0622, 0.4699], ["Ti", 0.0403, 0.0075, 0.3981], ["O", 0.7365, 0.6548, 0.4173], ["O", 0.5534, 0.3049, 0.2931], ["O", 0.0948, 0.3865, 0.4928], ["O", 0.1463, 0.019, 0.3417], ["O", 0.0837, 0.6796, 0.6459], ["O", 0.0765, 0.2478, 0.6357], ["O", 0.8164, 0.0822, 0.353], ["O", 0.3515, 0.9145, 0.4146], ["Ti", 0.3815, 0.9159, 0.6451], ["O", 0.7232, 0.9211, 0.7156], ["Zr", 0.9273, 0.4691, 0.3941], ["O", 0.5917, 0.765, 0.4477], ["O", 0.0054, 0.9012, 0.4556], ["O", 0.5878, 0.9717, 0.4635], ["Zr", 0.1649, 0.6537, 0.7122], ["Zr", 0.6162, 0.8176, 0.6395], ["Ti", 0.2026, 0.1512, 0.2975], ["O", 0.2293, 0.9257, 0.5148], ["O", 0.4634, 0.5266, 0.2778], ["Zr", 0.7022, 0.5258, 0.8113], ["Zr", 0.3651, 0.312, 0.4244], ["Zr", 0.2525, 0.4978, 0.4436], ["O", 0.5643, 0.4153, 0.5841], ["O", 0.1261, 0.6827, 0.7927], ["O", 0.2194, 0.5006, 0.5886], ["O", 0.423, 0.5108, 0.4169], ["O", 0.5571, 0.4386, 0.3731], ["O", 0.5249, 0.2785, 0.6814], ["Ti", 0.661, 0.3944, 0.5058], ["Ti", 0.1574, 0.5703, 0.3341], ["O", 0.3214, 0.7918, 0.5917], ["O", 0.1244, 0.5383, 0.4105], ["Ti", 0.3888, 0.6652, 0.569], ["O", 0.2702, 0.5916, 0.2735], ["O", 0.0184, 0.1123, 0.523], ["O", 0.3321, 0.3589, 0.6123], ["O", 0.1849, 0.3638, 0.3858], ["Zr", 0.1372, 0.755, 0.5691], ["O", 0.6446, 0.1727, 0.3801], ["O", 0.8437, 0.1706, 0.6737], ["O", 0.4451, 0.1982, 0.4015], ["O", 0.4371, 0.1321, 0.7773], ["Zr", 0.3019, 0.4915, 0.7643], ["Ti", 0.4125, 0.4049, 0.5459], ["O", 0.4561, 0.1155, 0.5011], ["O", 0.2247, 0.105, 0.4466], ["O", 0.5003, 0.8045, 0.2638], ["O", 0.7686, 0.3932, 0.8005], ["O", 0.9244, 0.2393, 0.5526], ["Ti", 0.5493, 0.6824, 0.8386], ["Zr", 0.3817, 0.2462, 0.7265], ["O", 0.8862, 0.9106, 0.3621], ["O", 0.5502, 0.8172, 0.5613], ["O", 0.4901, 0.5887, 0.7787], ["O", 0.6988, 0.3162, 0.5628], ["O", 0.6524, 0.3939, 0.8857], ["O", 0.8994, 0.2759, 0.4204], ["Ti", 0.9042, 0.3414, 0.6897], ["O", 0.5455, 0.3753, 0.7782], ["O", 0.5491, 0.9483, 0.6653], ["O", 0.7554, 0.9146, 0.2614], ["Ti", 0.0564, 0.4363, 0.5608], ["O", 0.9056, 0.8381, 0.8153], ["O", 0.9558, 0.6178, 0.4361], ["O", 0.9919, 0.7861, 0.546], ["O", 0.247, 0.0674, 0.7172], ["O", 0.9726, 0.3461, 0.7625], ["O", 0.6756, 0.7002, 0.6326], ["O", 0.4542, 0.567, 0.545], ["O", 0.9047, 0.6201, 0.839], ["O", 0.0159, 0.4036, 0.3242], ["O", 0.3643, 0.8871, 0.8249], ["O", 0.0563, 0.6262, 0.3318], ["O", 0.2711, 0.1424, 0.5591], ["O", 0.3141, 0.6671, 0.7676], ["O", 0.954, 0.3584, 0.8664], ["Zr", 0.8626, 0.9531, 0.7765], ["Ti", 0.3074, 0.9664, 0.7766], ["O", 0.7838, 0.7934, 0.5213], ["O", 0.7822, 0.9775, 0.5915], ["O", 0.1841, 0.3776, 0.8204], ["O", 0.076, 0.1826, 0.2899], ["Ti", 0.9028, 0.636, 0.6903], ["O", 0.2174, 0.9261, 0.6199], ["O", 0.3411, 0.6802, 0.4889], ["Zr", 0.7985, 0.6906, 0.5856], ["O", 0.6696, 0.855, 0.8242], ["Zr", 0.0819, 0.9464, 0.6727], ["Ti", 0.2197, 0.3868, 0.6456], ["O", 0.5013, 0.3689, 0.4858], ["O", 0.9229, 0.7743, 0.6489], ["Ti", 0.7123, 0.0896, 0.41], ["O", 0.7868, 0.4163, 0.3398], ["O", 0.0301, 0.0093, 0.6059], ["Ti", 0.0177, 0.7856, 0.805], ["O", 0.408, 0.6801, 0.8668], ["Ti", 0.2914, 0.7189, 0.834], ["O", 0.9891, 0.0037, 0.7205], ["O", 0.5923, 0.926, 0.3646], ["Ti", 0.9471, 0.1143, 0.5922], ["O", 0.9759, 0.4148, 0.6292], ["O", 0.195, 0.4984, 0.6997], ["Zr", 0.0108, 0.2503, 0.3515], ["O", 0.7228, 0.3801, 0.4414], ["O", 0.9676, 0.5312, 0.7261], ["O", 0.3078, 0.1515, 0.2429], ["O", 0.3566, 0.6694, 0.3702], ["Zr", 0.6974, 0.8961, 0.5082], ["Zr", 0.4374, 0.8175, 0.4303], ["Ti", 0.6573, 0.3694, 0.6234], ["Zr", 0.8808, 0.709, 0.4652], ["Zr", 0.6289, 0.2632, 0.7541], ["O", 0.9246, 0.1097, 0.8187], ["O", 0.2888, 0.3545, 0.4909], ["Zr", 0.1012, 0.9998, 0.528], ["O", 0.1406, 0.5948, 0.8749], ["Ti", 0.3525, 0.0586, 0.5603], ["O", 0.7434, 0.3191, 0.6865], ["O", 0.1705, 0.9259, 0.8195], ["Ti", 0.482, 0.3983, 0.3076], ["Zr", 0.9669, 0.5008, 0.8159], ["Ti", 0.6952, 0.0531, 0.7035], ["O", 0.0632, 0.5773, 0.5395], ["O", 0.7943, 0.5365, 0.6337], ["O", 0.638, 0.6124, 0.8638], ["O", 0.4347, 0.6802, 0.6419], ["O", 0.7694, 0.5643, 0.5213], ["O", 0.2988, 0.3542, 0.7168], ["Ti", 0.3536, 0.055, 0.4414], ["Ti", 0.6338, 0.3175, 0.3656], ["Ti", 0.9671, 0.2145, 0.4802], ["O", 0.4574, 0.0708, 0.618], ["O", 0.2997, 0.8612, 0.7142], ["O", 0.3241, 0.2848, 0.3368], ["O", 0.0381, 0.7923, 0.7313], ["Ti", 0.7478, 0.9051, 0.3347], ["O", 0.0281, 0.1432, 0.4171], ["O", 0.6116, 0.7284, 0.3403], ["O", 0.7844, 0.6092, 0.7409], ["Ti", 0.5882, 0.6404, 0.4042], ["H", 0.6682, 0.8777, 0.2487], ["H", 0.4407, 0.8145, 0.2417], ["H", 0.3892, 0.1679, 0.2568], ["H", 0.5615, 0.9452, 0.3316], ["H", 0.1461, 0.5413, 0.9025], ["H", 0.6382, 0.4234, 0.9207], ["H", 0.7047, 0.3573, 0.8929], ["H", 0.6317, 0.9074, 0.8204]]}, "structure_after_r2scan": {"lattice_angstrom": [[12.271, 0.0, 0.0], [-6.135, 10.627, 0.0], [0.0, 0.0, 24.443]], "sites_fractional": [["Mo", 0.1414, 0.6684, 0.0709], ["Te", 0.8085, 0.3213, 0.9942], ["Te", 0.8089, 0.3175, 0.1485], ["Mo", 0.3238, 0.9857, 0.0704], ["Te", 0.9739, 0.6512, 0.9944], ["Te", 0.9767, 0.6541, 0.1489], ["Mo", 0.1415, 0.1689, 0.0702], ["Te", 0.8089, 0.8188, 0.9937], ["Te", 0.812, 0.8217, 0.1483], ["Mo", 0.3254, 0.4872, 0.0698], ["Te", 0.9755, 0.153, 0.9932], ["Te", 0.9744, 0.1526, 0.1472], ["Mo", 0.46, 0.8039, 0.07], ["Te", 0.1426, 0.4863, 0.0047], ["Te", 0.1416, 0.4856, 0.1378], ["Mo", 0.4573, 0.3022, 0.0727], ["Te", 0.141, 0.9856, 0.0033], ["Te", 0.141, 0.9862, 0.1374], ["Mo", 0.6436, 0.6717, 0.0725], ["Te", 0.3098, 0.3193, 0.9939], ["Te", 0.3066, 0.3229, 0.147], ["Mo", 0.8251, 0.9862, 0.0701], ["Te", 0.4794, 0.6545, 0.9942], ["Te", 0.474, 0.6523, 0.1474], ["Mo", 0.6428, 0.1686, 0.0703], ["Te", 0.308, 0.8189, 0.9937], ["Te", 0.3086, 0.8191, 0.1471], ["Mo", 0.8259, 0.486, 0.0728], ["Te", 0.4749, 0.1537, 0.9944], ["Te", 0.4766, 0.1507, 0.1473], ["Mo", 0.9594, 0.803, 0.0708], ["Te", 0.6417, 0.4877, 0.0104], ["Te", 0.6418, 0.4866, 0.1406], ["Mo", 0.9591, 0.3035, 0.0702], ["Te", 0.6427, 0.9863, 0.0027], ["Te", 0.6424, 0.9857, 0.1368], ["Ti", 0.0249, 0.2911, 0.8217], ["O", 0.6577, 0.1149, 0.7636], ["Ti", 0.417, 0.6328, 0.3021], ["O", 0.8122, 0.0584, 0.4715], ["Ti", 0.0323, 0.0049, 0.3977], ["O", 0.7245, 0.6378, 0.4199], ["O", 0.5577, 0.2954, 0.2934], ["O", 0.0945, 0.3837, 0.4937], ["O", 0.1356, 0.0148, 0.3401], ["O", 0.0857, 0.681, 0.6462], ["O", 0.0797, 0.2498, 0.6371], ["O", 0.8126, 0.0795, 0.3551], ["O", 0.3516, 0.9115, 0.4161], ["Ti", 0.3826, 0.9172, 0.6461], ["O", 0.7252, 0.9253, 0.7171], ["Zr", 0.915, 0.4554, 0.4031], ["O", 0.5921, 0.763, 0.4482], ["O", 0.0056, 0.9019, 0.4559], ["O", 0.587, 0.9677, 0.4645], ["Zr", 0.1669, 0.6575, 0.7133], ["Zr", 0.6183, 0.8175, 0.642], ["Ti", 0.1915, 0.1501, 0.2985], ["O", 0.2331, 0.9262, 0.5159], ["O", 0.4587, 0.509, 0.2811], ["Zr", 0.7061, 0.5315, 0.8137], ["Zr", 0.3695, 0.309, 0.4265], ["Zr", 0.2476, 0.4975, 0.4428], ["O", 0.5669, 0.4179, 0.586], ["O", 0.1285, 0.6868, 0.7936], ["O", 0.2221, 0.5007, 0.5894], ["O", 0.4195, 0.5059, 0.4169], ["O", 0.5405, 0.418, 0.3702], ["O", 0.5263, 0.2781, 0.6833], ["Ti", 0.666, 0.3951, 0.5095], ["Ti", 0.1551, 0.5679, 0.3364], ["O", 0.3232, 0.7922, 0.5932], ["O", 0.1187, 0.5437, 0.4145], ["Ti", 0.3925, 0.6652, 0.57], ["O", 0.2643, 0.5685, 0.277], ["O", 0.0204, 0.1113, 0.5241], ["O", 0.3338, 0.3589, 0.6128], ["O", 0.1739, 0.3731, 0.3829], ["Zr", 0.1383, 0.7532, 0.5694], ["O", 0.6483, 0.1745, 0.3814], ["O", 0.8458, 0.1744, 0.6767], ["O", 0.4454, 0.1923, 0.4029], ["O", 0.4385, 0.1375, 0.7799], ["Zr", 0.3166, 0.507, 0.7633], ["Ti", 0.4148, 0.4055, 0.5463], ["O", 0.4594, 0.1158, 0.5021], ["O", 0.2267, 0.103, 0.4485], ["O", 0.4922, 0.7896, 0.2649], ["O", 0.7716, 0.3955, 0.8039], ["O", 0.9259, 0.237, 0.5546], ["Ti", 0.5583, 0.6954, 0.8388], ["Zr", 0.3851, 0.2512, 0.7283], ["O", 0.8761, 0.9041, 0.3669], ["O", 0.552, 0.817, 0.5634], ["O", 0.5059, 0.6106, 0.7762], ["O", 0.7007, 0.3163, 0.5675], ["O", 0.6472, 0.404, 0.8877], ["O", 0.8922, 0.2688, 0.4253], ["Ti", 0.9074, 0.345, 0.6917], ["O", 0.55, 0.3813, 0.7789], ["O", 0.5508, 0.9492, 0.6653], ["O", 0.7506, 0.9149, 0.2632], ["Ti", 0.0586, 0.4336, 0.5623], ["O", 0.9057, 0.8398, 0.8141], ["O", 0.9542, 0.6214, 0.4335], ["O", 0.9952, 0.7866, 0.5458], ["O", 0.2508, 0.0714, 0.7178], ["O", 0.9809, 0.3532, 0.7635], ["O", 0.679, 0.7016, 0.6336], ["O", 0.459, 0.5687, 0.5456], ["O", 0.9081, 0.6243, 0.8402], ["O", 0.9937, 0.4037, 0.3325], ["O", 0.3658, 0.8921, 0.8255], ["O", 0.0931, 0.6562, 0.323], ["O", 0.2745, 0.1436, 0.5593], ["O", 0.3176, 0.6765, 0.767], ["O", 0.9671, 0.3646, 0.8668], ["Zr", 0.8682, 0.9602, 0.7767], ["Ti", 0.3097, 0.9715, 0.7777], ["O", 0.7841, 0.7918, 0.5213], ["O", 0.7861, 0.9772, 0.5932], ["O", 0.1988, 0.3914, 0.8188], ["O", 0.0691, 0.1864, 0.2915], ["Ti", 0.9045, 0.6377, 0.6914], ["O", 0.2198, 0.9262, 0.6202], ["O", 0.3423, 0.6793, 0.4906], ["Zr", 0.8025, 0.6935, 0.5862], ["O", 0.6799, 0.8691, 0.8268], ["Zr", 0.0859, 0.947, 0.6737], ["Ti", 0.2237, 0.3888, 0.6471], ["O", 0.5072, 0.3711, 0.4871], ["O", 0.9259, 0.7761, 0.6497], ["Ti", 0.7117, 0.0894, 0.4119], ["O", 0.7851, 0.4284, 0.3467], ["O", 0.0348, 0.0093, 0.606], ["Ti", 0.0197, 0.7888, 0.8059], ["O", 0.411, 0.6837, 0.8642], ["Ti", 0.2936, 0.724, 0.8348], ["O", 0.9906, 0.0057, 0.7188], ["O", 0.5874, 0.9207, 0.3649], ["Ti", 0.9515, 0.1115, 0.5941], ["O", 0.9805, 0.4165, 0.631], ["O", 0.2014, 0.5049, 0.7001], ["Zr", 0.0011, 0.2513, 0.3522], ["O", 0.7356, 0.3762, 0.4494], ["O", 0.9705, 0.5353, 0.7276], ["O", 0.3268, 0.1986, 0.2486], ["O", 0.3538, 0.6629, 0.372], ["Zr", 0.6969, 0.8939, 0.5093], ["Zr", 0.4362, 0.8138, 0.4307], ["Ti", 0.6582, 0.3723, 0.6267], ["Zr", 0.878, 0.7087, 0.4644], ["Zr", 0.6317, 0.2669, 0.7574], ["O", 0.9391, 0.1193, 0.8172], ["O", 0.2915, 0.3545, 0.4918], ["Zr", 0.1051, 0.9997, 0.5276], ["O", 0.1447, 0.6007, 0.8758], ["Ti", 0.3564, 0.0601, 0.5613], ["O", 0.7472, 0.3249, 0.69], ["O", 0.1715, 0.9304, 0.8199], ["Ti", 0.4588, 0.3679, 0.3038], ["Zr", 0.9708, 0.5042, 0.8183], ["Ti", 0.6948, 0.0555, 0.7044], ["O", 0.0632, 0.5741, 0.5407], ["O", 0.7967, 0.539, 0.635], ["O", 0.6424, 0.6211, 0.8636], ["O", 0.4376, 0.679, 0.6436], ["O", 0.7754, 0.5659, 0.523], ["O", 0.3071, 0.3635, 0.7173], ["Ti", 0.3533, 0.0513, 0.4432], ["Ti", 0.6277, 0.3147, 0.3624], ["Ti", 0.9661, 0.2107, 0.4827], ["O", 0.4595, 0.0732, 0.6196], ["O", 0.302, 0.8661, 0.7154], ["O", 0.306, 0.274, 0.344], ["O", 0.0428, 0.7943, 0.732], ["Ti", 0.7384, 0.8993, 0.336], ["O", 0.0281, 0.1458, 0.4164], ["O", 0.609, 0.7233, 0.3405], ["O", 0.788, 0.6119, 0.7424], ["Ti", 0.5828, 0.6355, 0.4049], ["H", 0.6632, 0.8718, 0.2499], ["H", 0.4346, 0.7979, 0.2406], ["H", 0.3787, 0.1589, 0.2471], ["H", 0.5536, 0.93, 0.3303], ["H", 0.1506, 0.5486, 0.9043], ["H", 0.6288, 0.4363, 0.9214], ["H", 0.6962, 0.3653, 0.8983], ["H", 0.6435, 0.9233, 0.8251]]}, "definitions": "The barrier for holes is the channel's valence edge less the insulator's, and that for electrons is the insulator's conduction edge less the channel's. By our own rule, the glass's valence edge passes over one filled level for every 20 anions, which in oxides usually puts it 0.2 to 0.7 eV under the highest, and with nitrogen can put it further. Its conduction edge passes over up to as many empty levels that are spread over fewer than ten atoms.", "run_times": ["r²SCAN and HSE06 on the channel in our DFT code, 2 runs (3 to 12 atoms): 17 to 235 s each on 16 vCPUs (AMD EPYC, Intel Xeon).", "melt, quench and vibrations of the glass with PET-MAD, 6 runs (105 atoms): 2,243 to 2,755 s each on 4 vCPUs (AMD EPYC).", "r²SCAN relaxation of the glass in our DFT code, 6 runs (105 atoms): 144 to 437 s each on 16 vCPUs (AMD EPYC, Intel Xeon).", "levels of the glass in our DFT code, once with HSE06 and twice with dielectric-dependent PBE0, 6 runs (105 atoms): 324 to 544 s each on 16 vCPUs (AMD EPYC, Intel Xeon).", "melt and quench of the film with PET-MAD, 16 runs (153 atoms): 1,922 to 3,632 s each on 4 vCPUs (AMD EPYC, Intel Xeon).", "relaxation of the sheet on the film with PET-MAD and D3, 16 runs (189 atoms): 472 to 1,123 s each on 4 vCPUs (AMD EPYC).", "r²SCAN+rVV10 relaxation of the stack in our DFT code, 16 runs (189 atoms): 152 to 613 s each on 16 vCPUs (AMD EPYC, Intel Xeon)."]}